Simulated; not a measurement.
{"formula": "Tl2TiF6", "space_group": "P-3m1", "property": "electronic permittivity and Born charges", "method": {"name": "HSE06 perturbation theory, with the ions held, on the structure from r²SCAN", "program": "dft", "known_error": "In our tests of HSE06 on 19 crystals without moments, the electronic permittivity was typically 2% from the measured one, and at worst 35% too low."}, "notes": ["The indices and the reflectance, at normal incidence, hold well below the gap and above the vibrations, and the polarisability is by Clausius and Mossotti's relation. A single permittivity is a mean over directions, and the single index and the reflectance follow from the mean electronic permittivity. The principal indices are listed lowest first, and the birefringence is their spread.", "Tensors have x along a and y in the plane of a and b, and a Born tensor is that of the atom at its site's listed position, with a row for each direction of the field.", "The structure's stability wasn't tested in HSE06.", "The values leave out spin–orbit coupling.", "The remaining notes are on the crystal's structure and ground state.", "The gap of a halide in r²SCAN is typically 25 to 35% too narrow, by our tests."], "structure": {"cell": {"a": 5.923, "c": 4.777}, "sites": [["Tl", "2d", "1/3", "2/3", 0.311], ["Ti", "1a", 0, 0, 0], ["F", "6i", 0.1515, 0.8485, 0.7797]], "relaxed_in": "r²SCAN", "starting_structure": "a calculated one from the Materials Project"}, "values": {"electronic_permittivity": 2.97, "refractive_index": 1.72, "principal_refractive_indices": [1.692, 1.738, 1.738], "birefringence": 0.046, "reflectance_below_the_gap": 0.07, "electronic_polarisability_Å3_per_formula_unit": 13.7, "electronic_permittivity_tensor": [[3.02, 0, 0], [0, 3.02, 0], [0, 0, 2.86]], "born_charges_e": [{"site": "Tl", "mean": 1.79, "tensor": [[1.84, 0, 0], [0, 1.84, 0], [0, 0, 1.69]]}, {"site": "Ti", "mean": 4.75, "tensor": [[4.9, 0, 0], [0, 4.9, 0], [0, 0, 4.46]]}, {"site": "F", "mean": -1.39, "tensor": [[-1.58, 0.27, 0.62], [0.27, -1.27, -0.36], [0.58, -0.34, -1.31]]}]}, "ground_state": {"method": "r²SCAN", "program": "dft", "energy_above_hull_meV_per_atom": 0, "magnetic_order": "none"}, "run_times": {"this_property": ["HSE06 single point (9 atoms, 18 k-points): 8 s on 16 vCPUs (AMD EPYC).", "HSE06 DFPT permittivity and Born charges with their ground state (9 atoms, 18 k-points, further k-points of its own for the field's response): 18 s on 16 vCPUs (AMD EPYC).", "Together these used 6.9 vCPU-minutes."]}}